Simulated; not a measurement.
{"formula": "(O2)RuF5", "space_group": "Immm", "property": "magnetocrystalline anisotropy and orbital moments", "method": {"name": "r²SCAN with spin–orbit coupling, by second variation with a local stand-in for r²SCAN's exchange–correlation kernel in the spins' response", "program": "dft", "known_error": "On 20 ferromagnetic metals in our tests, given their measured structures and orders, it had the measured easy direction for 15 and the anisotropy constant within a factor of two for 10, but another order can reverse its sign."}, "notes": ["These values belong to the calculated collinear order, which may well not be the real one, and another order would have others.", "The finest k-mesh has 2,000 points, with 136 empty bands and a smearing of 0.1 eV.", "An element's sites are numbered as they come in the structure.", "The remaining notes are on the crystal's structure and ground state.", "r²SCAN+rVV10 can give a metal moments that are too large, or that the real one lacks, and can choose the wrong order."], "caution": "The crystal's structure or ground state is in some doubt; see the notes after the results.", "structure": {"cell": {"a": 3.974, "b": 7.338, "c": 8.197}, "sites": [["Ru", "2a", 0, 0, 0], ["O", "4f", 0.3504, 0.5, 0], ["F", "2b", 0, 0.5, 0.5], ["F", "8l", 0, 0.1776, 0.1585]], "relaxed_in": "r²SCAN+rVV10", "starting_structure": "a calculated one from the Alexandria database"}, "values": {"anisotropy_constant_MJ_per_m3": null}, "ground_state": {"method": "r²SCAN+rVV10", "program": "dft", "energy_above_hull_meV_per_atom": 67, "magnetic_order": "antiferromagnetic"}, "notes_on_the_results": {"notes": ["None of the figures below is given as a value, since it is an oxide or a halide that comes out as a metal, which is often false and then spoils the anisotropy.", "Spin–orbit coupling is added to the collinear state by second variation. In r²SCAN the spin moments within atomic spheres are Ru ±1.60, O ±0.52, F1 ±0.05, F2 ±0.18 μB. The magnetic atoms are taken to be those of Ru.", "The easiest direction comes out as a. Spins along c cost 3.88 meV per magnetic atom more, and along b, the hardest, 3.97. The barrier between the first two is K = 5.20 MJ/m³, to within about 0.21 from the k-points and their smearing.", "Orbital moments within atomic spheres, in second variation, with the spins along a and then along c, and positive where parallel to the atom's spin: Ru −0.019 and −0.034; O −0.022 and 0.001; F1 0.001 and 0.005; F2 0.006 and 0.004 μB.", "In the calculated order, spins are parallel out to 3.97 Å, and opposed in all of the Ru–Ru pairs at 5.85 Å and in none at 7.34 Å. The real crystal's pattern can be another.", "The remaining notes are on the crystal's structure and ground state.", "The crystal's O₂ or O₃ groups have unpaired electrons, which r²SCAN+rVV10 spreads into a band. The superoxides of K, Rb and Cs are really insulators (Kováčik et al., 2012, arXiv:1206.1423), and this crystal may well be one too.", "The ground state leaves out spin–orbit coupling, which is strong on Ru, and can change or remove the moments, and with them the order and any gap."]}, "run_times": {"this_property": ["r²SCAN single point with force-theorem magnetic anisotropy, 2 runs (16 atoms, 250 k-points, spin-polarised): 62 s and 3.4 min (2,000-point k-mesh for the non-self-consistent bands) on 16 vCPUs (AMD EPYC).", "pymatgen, Ewald sums of magnetic dipoles: 1 s on 4 vCPUs (AMD EPYC).", "Together these used 70 vCPU-minutes."]}}